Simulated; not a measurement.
{"formula": "Na3Cd2ZrO6", "space_group": "C2/m", "property": "magnetic ground state among collinear orders", "method": {"name": "r²SCAN", "program": "dft", "known_error": "On oxides and halides that come out as metals without a U in our tests, it told rightly whether a magnet has a net moment or is an antiferromagnet in 25 of 44, and gave moments to 32 of 38 that have no magnetic order. Its competing phases and elements may have used any of our builds. Put on one zero, their energies agreed within 0.13 meV per atom in nine of ten, but about one magnetic run in fifty ended in another state."}, "notes": ["The moments are spins alone, and a site's is that within a sphere whose radius is about 0.4 of its atom's shortest bond.", "A label such as O1 counts that element's sites, in the structure's order.", "r²SCAN can give a metal moments that are too large, or that the real one lacks, and can choose the wrong order."], "caution": "Some of these results are doubtful; see the notes after them.", "structure": {"cell": {"a": 5.745, "b": 9.719, "c": 5.845, "beta": 110.27}, "sites": [["Na", "2a", 0, 0, 0], ["Na", "4g", 0, 0.3279, 0], ["Cd", "4h", 0, 0.1675, 0.5], ["Zr", "2d", 0, 0.5, 0.5], ["O", "4i", 0.261, 0, 0.7123], ["O", "8j", 0.2234, 0.3449, 0.7245]], "relaxed_in": "r²SCAN", "starting_structure": "a calculated one from the Alexandria database"}, "values": {"magnetic_order": "ferromagnetic", "kind_of_order_is_decided_in_this_method": false, "net_moment_μB_per_formula_unit": 1.0, "magnetisation_T": 0.076, "site_moments_μB": {"Cd": 0.05, "O1": 0.16, "O2": 0.15}, "spin_polarisation_at_fermi_level_percent": -100, "whole_band_gap_of_the_insulating_spin_eV": 3.35, "list_of_orders": [{"order": "parallel spins", "energy_meV_per_magnetic_atom": 0}, {"order": "spins opposed in none of the O1–O2 pairs at 2.99 Å and all of the O1–O1 pairs at 3.53 Å", "energy_meV_per_magnetic_atom": 0.2}, {"order": "spins opposed in all of the O1–O2 pairs at 2.99 Å and all of the O1–O1 pairs at 3.53 Å (0.2 μB on only 1/3 of the O)", "energy_meV_per_magnetic_atom": 1.7}]}, "ground_state": {"method": "r²SCAN", "program": "dft", "energy_above_hull_meV_per_atom": 61}, "notes_on_the_results": {"notes": ["By their coarse meshes of k-points, the list's energies can be several meV off.", "The polarisation is averaged over about 0.1 eV, and is negative since it favours the minority spin.", "The magnetic order is undecided, since the lowest states are too close to rank with confidence. One of them has opposed spins and no net moment, and the values are for another.", "This is the lowest state found from 26 collinear starts. The list's distances and energies, per O, are from rougher runs with fewer k-points, on the structure relaxed from parallel spins. With the full k-points, and relaxed only where that promised a gain, the best other state lies 0.2 meV per O higher. The list leaves out further states, from +1.7 up.", "The ground state's Fermi level lies about 0.2 eV below a gap of about 2.9 eV, with 1 hole between them for every 12 atoms. It is a half-metal, with its gap in the majority spin. The crystal's carriers and moments are those of holes in its anions' p bands. A functional without exact exchange spreads such holes too far, and so can a hybrid on the same symmetric structure. A real crystal would probably trap them, on single anions or in bonds between two, and not be a magnetic metal."]}}